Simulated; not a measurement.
{"formula": "NaSn4(PO4)3", "space_group": "R3c", "property": "band gap under pressure", "method": {"name": "r²SCAN, from cells of slightly less and more volume with the shape and atoms relaxed, at 0 K", "program": "dft", "known_error": "In our tests of r²SCAN on nine mostly stiff crystals without moments, the gap's dE/d ln V was on average 1.0 eV from the measured one and its dE/dP 7 meV per GPa, though a soft crystal's error per GPa can be many times that."}, "notes": ["The slopes leave out spin–orbit coupling, which can change them.", "The remaining notes are on the crystal's structure and ground state.", "The gap in r²SCAN is typically 20 to 30% too narrow, by our tests."], "caution": "Some of these results are doubtful; see the notes after them.", "structure": {"cell": {"a": 9.649, "c": 24.315}, "sites": [["Na", "6a", 0, 0, 0.0028], ["Sn", "6a", 0, 0, 0.1489], ["Sn", "18b", 0.1382, 0.406, 0.4479], ["P", "18b", 0.005, 0.4553, 0.2421], ["O", "18b", 0.0228, 0.4821, 0.6865], ["O", "18b", 0.0453, 0.4371, 0.5662], ["O", "18b", 0.1491, 0.4019, 0.1183], ["O", "18b", 0.1718, 0.4901, 0.2612]], "relaxed_in": "r²SCAN", "starting_structure": "a measured one from the Crystallography Open Database"}, "values": {"gap_slope_with_pressure_meV_per_GPa": -56.2, "gap_slope_with_log_volume_eV": 0.99, "least_direct_gap_slope_with_log_volume_eV": 0.99, "hydrostatic_bulk_modulus_GPa": 17.6}, "ground_state": {"method": "r²SCAN", "program": "dft", "energy_above_hull_meV_per_atom": 0, "band_gap_eV": 4.19, "band_gap_with_spin_orbit_eV": 4.12, "magnetic_order": "none"}, "notes_on_the_results": {"notes": ["With 2% less and more volume (steps of 0.02 in ln V), and the shape and atoms relaxed, the pressure changes by +0.37 and −0.34 GPa, which is a bulk modulus of 17.6 GPa. Each 1% of volume changes a by 0.35% and c by 0.30%.", "The r²SCAN gap changes by −20 meV when squeezed and by +19 meV when stretched, so dE/d ln V is 0.99 eV and dE/dP is −56.2 meV per GPa.", "The gap stays direct, so the least direct gap has nearly the same slope.", "A slope of under 1 eV in the volume is within the method's error, so even its sign is unsure."]}, "run_times": {"this_property": ["r²SCAN relaxation in a fixed cell, 5 runs (40 atoms, 4×4×4 k-mesh): from 25 s (4 steps) to 66 s (6 steps) on 16 vCPUs (AMD EPYC), summing to 3.6 min.", "r²SCAN single point with band energies, 3 runs (40 atoms, 16 k-points, bands at 24 k-points): 23 to 25 s each on 16 vCPUs (AMD EPYC), summing to 72 s.", "Together these used 76 vCPU-minutes."]}}